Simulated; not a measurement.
{"material": "TaV₂ on ZnTe(001)", "family": "metallic compounds on III–V and II–VI semiconductors", "design": {"semiconductor": "ZnTe", "face": "(001)", "contact": "TaV2"}, "name": "TaV₂ on ZnTe(001)", "semiconductor": "ZnTe", "semiconductor_face": "(001)", "contact": "TaV2", "contact_structure": "relaxed from COD 1527465", "contact_space_group": "Fd-3m", "spin": "none, so any magnetic order is left out", "terminating_element": null, "segregated_element": null, "method": "Periodic cells of alternating semiconductor and contact, each with two interfaces and its own orientation of the contact, which takes the strain. The learned potential PET-MAD chose each cell's endings and arrangement. Our DFT code then relaxed all but the semiconductor's middle in r²SCAN (PAW, 480 eV). A barrier joins r²SCAN's Fermi level to the bulk's HSE06 band edges through the electrostatic potential in that middle, with spin–orbit coupling in the valence edge. It and the interface energy are means of the cell's two interfaces. The interface energy is against the bulk semiconductor and the strained contact, whose strain energy is the learned potential's, at the chemical potentials given, and against the pure element for any added atoms. A relaxation has settled once its forces are under 0.12 eV/Å and the next step promises under 0.03 eV, or once they are under 0.35 eV/Å and two steps have gained under 0.03 eV.", "check_against_measurements": {"summary": "This method failed its comparison with measurements on such contacts. Against 47 published barriers of cleanly laid contacts on III–V crystals, nearly all pure metals and two on an antimony-covered face, it was 0.30 eV off (root mean square), and 0.19 eV too low on average. The difference between two contacts on one crystal was 0.22 eV off, which is worse than the 0.17 eV of predicting none, though the difference between two semiconductors under one metal did beat that. These compounds, the ordered alloys and interface energies are unchecked. So these values are this method's, and aren't known to be a real contact's.", "properties": {}}, "notes": ["every interface is clean and at 0 K; the search lets the outer 3 to 4 Å of each crystal mix, which for a reactive metal can take up most or all of the contact, as that may be only 11 Å thick", "the search is short and can miss the lowest arrangement, and the barriers have no image lowering or band bending", "the k-mesh is shifted to leave out the zone's centre, so states at a band's very edge aren't sampled; a negative barrier means that the Fermi level lies in the band, and its size is rough", "VASP supplied the band edges' small steps from the k-mesh to the true extrema, and the spin–orbit shift", "the comparison with measurements above has no II–VI crystal; in a separate one, electron barriers on ZnS, ZnTe and CdTe were nearly 0.4 eV too low"], "caution": "Some of these results are doubtful; see the notes after them.", "electron_barrier_eV": 1.59, "hole_barrier_eV": 0.37, "hse06_band_gap_eV": 1.96, "interface_energy_J_per_m2": 0.65, "values_are": "means over the cells", "cells_without_a_result": 0, "barrier_standard_error_eV": 0.2, "barrier_standard_error_is": "from the difference between a cell's two interfaces", "chemical_potentials_against_the_elements_eV": {"Zn": -0.57, "Te": -0.57, "Ta": -0.18, "V": -0.09}, "cells": [{"contact_face": "(111)", "contact_strains_percent": [3.3, -0.6], "area_angstrom2": 112.2, "formula": "Ta40Te54V64Zn45", "electron_barrier_eV": 1.66, "hole_barrier_eV": 0.3, "interface_energy_J_per_m2": 0.66, "rough_electron_barriers_at_the_semiconductors_upper_and_lower_faces_from_the_field_in_its_middle_eV": [1.58, 1.74], "k_mesh": [4, 2, 1], "largest_force_eV_per_angstrom": 0.087, "relaxation_settled": true, "thickest_mixed_layer_angstrom": 0.0, "contact_atoms": 104, "contact_atoms_over_3.6_angstrom_from_the_semiconductors": 72, "structure_from_the_learned_potential": {"lattice_angstrom": [[-8.647, 0.0, 0.0], [-4.324, -12.971, 0.0], [1.471, 2.367, 40.178]], "species": ["V", "V", "V", "V", "V", "V", "V", "V", "V", "V", "V", "V", "V", "V", "V", "Ta", "Ta", "Ta", "Ta", "Ta", "V", "V", "V", "V", "Ta", "Ta", "Ta", "Ta", "Te", "Ta", "Te", "Te", "Te", "Te", "Te", "Zn", "Zn", "Zn", "Zn", "Zn", "Te", "Te", "Te", "Te", "Te", "Te", "Zn", "Zn", "Zn", "Zn", "Zn", "Zn", "Te", "Te", "Te", "Te", "Te", "Te", "Zn", "Zn", "Zn", "Zn", "Zn", "Zn", "Te", "Te", "Te", "Te", "Te", "Te", "Zn", "Zn", "Zn", "Zn", "Zn", "Zn", "Te", "Te", "Te", "Te", "Te", "Te", "Zn", "Zn", "Zn", "Zn", "Zn", "Zn", "Te", "Te", "Te", "Te", "Te", "Te", "Zn", "Zn", "Zn", "Zn", "Zn", "Zn", "Te", "Te", "Te", "Te", "Te", "Te", "Zn", "Zn", "Zn", "Zn", "Zn", "Zn", "Te", "Te", "Te", "Te", "Te", "Te", "Zn", "Zn", "Zn", "Te", "Te", "Zn", "Te", "Te", "Te", "Te", "Ta", "Ta", "Ta", "Ta", "Ta", "V", "V", "V", "V", "V", "Ta", "Ta", "Ta", "Ta", "Ta", "V", "V", "V", "V", "V", "V", "V", "V", "V", "V", "V", "V", "V", "V", "V", "Ta", "Ta", "Ta", "Ta", "Ta", "V", "V", "V", "V", "V", "Ta", "Ta", "Ta", "Ta", "Ta", "V", "V", "V", "V", "V", "V", "V", "V", "V", "V", "V", "V", "V", "V", "V", "Ta", "Ta", "Ta", "Ta", "Ta", "V", "V", "V", "V", "V", "Ta", "Ta", "Ta", "Ta", "Ta"], "cartesian_positions_angstrom": [[-5.618, -12.29, -16.777], [-5.611, -9.705, -16.734], [-5.637, -4.531, -16.705], [-7.816, -5.816, -16.704], [-7.79, -10.993, -16.722], [-9.965, -4.486, -16.694], [-5.625, -7.127, -16.686], [-1.309, -1.888, -16.691], [-3.476, -3.197, -16.682], [-7.783, -0.634, -16.698], [-5.634, -1.946, -16.68], [-9.92, -12.325, -16.688], [-9.943, -9.688, -16.674], [-9.971, -7.088, -16.646], [-3.464, -8.399, -16.659], [-12.092, -11.036, -15.364], [-7.766, -8.372, -15.251], [-3.422, -0.625, -15.19], [-7.802, -3.244, -15.188], [-3.457, -5.749, -15.158], [-4.954, -3.357, -14.646], [-0.6, -0.419, -14.64], [-9.312, -5.65, -14.615], [-4.921, -8.47, -14.556], [-6.304, -10.959, -14.429], [-6.413, -5.865, -14.388], [-2.039, -3.124, -14.348], [-6.394, -0.732, -14.34], [-9.226, -11.01, -14.337], [-10.766, -8.345, -14.283], [-4.126, -10.366, -12.737], [-8.455, -7.253, -12.693], [-4.228, -1.849, -12.628], [-8.609, -1.956, -12.616], [-4.394, -6.779, -12.58], [-6.574, -3.742, -12.59], [-2.169, -5.222, -12.487], [-2.156, -0.032, -12.464], [-6.517, -6.618, -10.702], [-11.075, -10.728, -10.394], [-2.154, -4.13, -10.103], [-6.485, -0.187, -9.992], [-6.507, -4.188, -9.951], [-6.483, -12.728, -9.904], [-6.458, -8.943, -9.805], [-10.787, -8.351, -9.799], [-8.646, -0.031, -8.459], [-4.208, -4.326, -8.497], [-4.327, -0.01, -8.463], [-8.768, -4.327, -8.473], [-4.326, -8.646, -8.306], [-8.609, -8.671, -8.315], [-8.642, -6.446, -6.871], [-8.658, -2.18, -6.9], [-4.328, -6.43, -6.87], [-4.317, -2.179, -6.915], [-8.658, -10.858, -6.842], [-4.308, -10.856, -6.843], [-6.486, -10.809, -5.35], [-6.486, -6.486, -5.35], [-10.809, -10.809, -5.35], [-2.162, -6.486, -5.35], [-2.162, -2.162, -5.35], [-6.486, -2.162, -5.35], [-6.486, -8.647, -3.822], [-6.486, -4.324, -3.822], [-10.809, -8.647, -3.822], [-2.162, -4.324, -3.822], [-2.162, 0.0, -3.822], [-6.486, 0.0, -3.822], [-4.324, -12.971, -2.293], [-4.324, -8.647, -2.293], [-8.647, -12.971, -2.293], [-8.647, -8.647, -2.293], [-8.647, -4.324, -2.293], [-4.324, -4.324, -2.293], [-4.324, -10.809, -0.764], [-4.324, -6.486, -0.764], [-8.647, -10.809, -0.764], [-8.647, -6.486, -0.764], [-8.647, -2.162, -0.764], [-4.324, -2.162, -0.764], [-6.486, -2.162, 0.764], [-10.809, -10.809, 0.764], [-2.162, -2.162, 0.764], [-6.486, -10.809, 0.764], [-6.486, -6.486, 0.764], [-2.162, -6.486, 0.764], [-6.486, 0.0, 2.293], [-10.809, -8.647, 2.293], [-2.162, 0.0, 2.293], [-6.486, -8.647, 2.293], [-6.486, -4.324, 2.293], [-2.162, -4.324, 2.293], [-4.324, -4.324, 3.822], [-8.647, -12.971, 3.822], [-8.647, -4.324, 3.822], [-4.324, -12.971, 3.822], [-4.324, -8.647, 3.822], [-8.647, -8.647, 3.822], [-4.324, -2.162, 5.35], [-8.647, -10.809, 5.35], [-8.647, -2.162, 5.35], [-4.324, -10.809, 5.35], [-4.324, -6.486, 5.35], [-8.647, -6.486, 5.35], [-10.801, -6.476, 6.88], [-2.156, -2.275, 6.915], [-6.491, -6.456, 6.862], [-6.489, -2.16, 6.924], [-10.8, -10.805, 6.887], [-6.487, -10.724, 6.877], [-6.763, -8.607, 8.374], [-10.575, -8.638, 8.372], [-6.22, -4.336, 8.43], [-11.124, -12.935, 8.446], [-2.351, -4.375, 8.512], [-2.076, -0.014, 8.504], [-4.347, -8.61, 9.009], [-8.593, -4.416, 9.219], [-8.797, -12.992, 9.344], [-8.389, -2.141, 11.24], [-4.301, -6.904, 11.256], [-1.693, -0.252, 11.218], [-4.361, -10.274, 11.26], [-4.296, -2.348, 11.334], [-8.526, -6.592, 11.363], [-8.667, -10.464, 11.355], [-10.63, -8.609, 12.892], [-2.021, -3.352, 13.008], [-6.331, -0.944, 13.025], [-6.38, -11.166, 13.026], [-6.289, -6.062, 13.066], [-7.817, -8.591, 13.162], [-3.445, -0.7, 13.265], [-7.735, -3.628, 13.309], [-12.007, -11.431, 13.312], [-3.327, -5.809, 13.345], [-4.899, -8.618, 13.771], [-0.605, -0.839, 13.854], [-4.912, -3.453, 13.936], [-9.265, -11.265, 13.979], [-9.25, -5.99, 14.001], [-2.742, -7.333, 15.299], [-9.234, -8.628, 15.306], [-11.395, -9.93, 15.286], [-7.073, -9.908, 15.332], [-2.744, -2.113, 15.363], [-7.075, -7.352, 15.364], [-4.895, -11.231, 15.327], [-9.222, -3.422, 15.364], [-7.072, -2.182, 15.373], [-4.898, -0.869, 15.376], [-7.072, -12.513, 15.376], [-4.881, -6.038, 15.373], [-11.406, -12.572, 15.383], [-2.742, -4.692, 15.409], [-7.066, -4.762, 15.414], [-4.888, -8.634, 16.839], [-9.223, -6.038, 16.933], [-4.894, -3.441, 16.923], [-0.575, -0.85, 16.887], [-9.225, -11.223, 16.916], [-6.348, -0.855, 17.401], [-6.335, -11.221, 17.384], [-10.67, -8.633, 17.362], [-6.335, -6.048, 17.406], [-2.017, -3.433, 17.406], [-12.109, -11.222, 17.874], [-7.778, -8.634, 17.878], [-3.457, -6.043, 17.893], [-7.783, -3.44, 17.906], [-3.454, -0.846, 17.9], [-5.614, -2.146, 19.435], [-5.613, -12.524, 19.42], [-9.931, -9.929, 19.405], [-5.609, -7.339, 19.409], [-9.935, -4.744, 19.44], [-7.778, -0.849, 19.423], [-7.77, -11.226, 19.42], [-3.448, -8.634, 19.395], [-7.773, -6.042, 19.432], [-3.449, -3.443, 19.436], [-9.936, -12.519, 19.428], [-5.609, -9.93, 19.401], [-9.932, -7.338, 19.415], [-5.612, -4.742, 19.434], [-1.288, -2.144, 19.433], [-12.084, -11.228, 20.936], [-7.754, -8.633, 20.948], [-3.434, -6.035, 20.953], [-7.769, -3.442, 20.962], [-3.44, -0.846, 20.958], [-4.882, -3.445, 21.456], [-0.56, -0.844, 21.457], [-9.199, -11.24, 21.441], [-4.869, -8.633, 21.408], [-9.204, -6.026, 21.458], [-6.331, -0.846, 21.957], [-6.327, -11.224, 21.951], [-10.627, -8.632, 21.907], [-6.333, -6.037, 21.948], [-2.002, -3.441, 21.97]]}, "structure_relaxed_in_r2scan": {"lattice_angstrom": [[-8.647, 0.0, 0.0], [-4.324, -12.971, 0.0], [1.432, 2.367, 40.183]], "species": ["V", "V", "V", "V", "V", "V", "V", "V", "V", "V", "V", "V", "V", "V", "V", "Ta", "Ta", "Ta", "Ta", "Ta", "V", "V", "V", "V", "Ta", "Ta", "Ta", "Ta", "Te", "Ta", "Te", "Te", "Te", "Te", "Te", "Zn", "Zn", "Zn", "Zn", "Zn", "Te", "Te", "Te", "Te", "Te", "Te", "Zn", "Zn", "Zn", "Zn", "Zn", "Zn", "Te", "Te", "Te", "Te", "Te", "Te", "Zn", "Zn", "Zn", "Zn", "Zn", "Zn", "Te", "Te", "Te", "Te", "Te", "Te", "Zn", "Zn", "Zn", "Zn", "Zn", "Zn", "Te", "Te", "Te", "Te", "Te", "Te", "Zn", "Zn", "Zn", "Zn", "Zn", "Zn", "Te", "Te", "Te", "Te", "Te", "Te", "Zn", "Zn", "Zn", "Zn", "Zn", "Zn", "Te", "Te", "Te", "Te", "Te", "Te", "Zn", "Zn", "Zn", "Zn", "Zn", "Zn", "Te", "Te", "Te", "Te", "Te", "Te", "Zn", "Zn", "Zn", "Te", "Te", "Zn", "Te", "Te", "Te", "Te", "Ta", "Ta", "Ta", "Ta", "Ta", "V", "V", "V", "V", "V", "Ta", "Ta", "Ta", "Ta", "Ta", "V", "V", "V", "V", "V", "V", "V", "V", "V", "V", "V", "V", "V", "V", "V", "Ta", "Ta", "Ta", "Ta", "Ta", "V", "V", "V", "V", "V", "Ta", "Ta", "Ta", "Ta", "Ta", "V", "V", "V", "V", "V", "V", "V", "V", "V", "V", "V", "V", "V", "V", "V", "Ta", "Ta", "Ta", "Ta", "Ta", "V", "V", "V", "V", "V", "Ta", "Ta", "Ta", "Ta", "Ta"], "cartesian_positions_angstrom": [[-5.626, -12.274, -16.75], [-5.617, -9.684, -16.729], [-5.623, -4.523, -16.725], [-7.806, -5.801, -16.726], [-7.795, -10.983, -16.744], [-9.951, -4.478, -16.718], [-5.606, -7.118, -16.715], [-1.29, -1.873, -16.717], [-3.464, -3.196, -16.697], [-7.774, -0.62, -16.696], [-5.607, -1.941, -16.701], [-9.921, -12.313, -16.721], [-9.934, -9.69, -16.704], [-9.945, -7.071, -16.693], [-3.456, -8.392, -16.685], [-12.128, -11.017, -15.37], [-7.771, -8.331, -15.309], [-3.424, -0.663, -15.242], [-7.792, -3.224, -15.274], [-3.451, -5.771, -15.273], [-4.973, -3.361, -14.63], [-0.627, -0.441, -14.64], [-9.31, -5.64, -14.614], [-4.95, -8.454, -14.575], [-6.324, -10.948, -14.444], [-6.419, -5.861, -14.434], [-2.02, -3.136, -14.394], [-6.395, -0.754, -14.38], [-9.234, -11.039, -14.355], [-10.753, -8.303, -14.375], [-4.208, -10.384, -12.735], [-8.452, -7.298, -12.729], [-4.234, -1.846, -12.651], [-8.606, -1.965, -12.653], [-4.364, -6.695, -12.654], [-6.624, -3.821, -12.609], [-2.082, -5.168, -12.467], [-2.154, 0.009, -12.493], [-6.491, -6.628, -10.576], [-11.069, -10.728, -10.387], [-2.162, -4.118, -10.08], [-6.487, -0.181, -9.986], [-6.518, -4.182, -9.96], [-6.499, -12.766, -9.921], [-6.466, -8.998, -9.836], [-10.791, -8.343, -9.831], [-8.652, -0.026, -8.448], [-4.21, -4.336, -8.476], [-4.337, -0.016, -8.444], [-8.775, -4.331, -8.457], [-4.33, -8.664, -8.317], [-8.618, -8.675, -8.326], [-8.639, -6.459, -6.874], [-8.66, -2.177, -6.892], [-4.335, -6.454, -6.875], [-4.32, -2.184, -6.901], [-8.659, -10.853, -6.844], [-4.309, -10.856, -6.843], [-6.486, -10.809, -5.35], [-6.486, -6.486, -5.35], [-10.809, -10.809, -5.35], [-2.162, -6.486, -5.35], [-2.162, -2.162, -5.35], [-6.486, -2.162, -5.35], [-6.486, -8.647, -3.822], [-6.486, -4.324, -3.822], [-10.809, -8.647, -3.822], [-2.162, -4.324, -3.822], [-2.162, 0.0, -3.822], [-6.486, 0.0, -3.822], [-4.324, -12.971, -2.293], [-4.324, -8.647, -2.293], [-8.647, -12.971, -2.293], [-8.647, -8.647, -2.293], [-8.647, -4.324, -2.293], [-4.324, -4.324, -2.293], [-4.324, -10.809, -0.764], [-4.324, -6.486, -0.764], [-8.647, -10.809, -0.764], [-8.647, -6.486, -0.764], [-8.647, -2.162, -0.764], [-4.324, -2.162, -0.764], [-6.486, -2.162, 0.764], [-10.809, -10.809, 0.764], [-2.162, -2.162, 0.764], [-6.486, -10.809, 0.764], [-6.486, -6.486, 0.764], [-2.162, -6.486, 0.764], [-6.486, 0.0, 2.293], [-10.809, -8.647, 2.293], [-2.162, 0.0, 2.293], [-6.486, -8.647, 2.293], [-6.486, -4.324, 2.293], [-2.162, -4.324, 2.293], [-4.324, -4.324, 3.822], [-8.647, -12.971, 3.822], [-8.647, -4.324, 3.822], [-4.324, -12.971, 3.822], [-4.324, -8.647, 3.822], [-8.647, -8.647, 3.822], [-4.324, -2.162, 5.35], [-8.647, -10.809, 5.35], [-8.647, -2.162, 5.35], [-4.324, -10.809, 5.35], [-4.324, -6.486, 5.35], [-8.647, -6.486, 5.35], [-10.803, -6.489, 6.865], [-2.156, -2.281, 6.899], [-6.489, -6.461, 6.858], [-6.486, -2.177, 6.911], [-10.801, -10.808, 6.878], [-6.486, -10.698, 6.858], [-6.792, -8.606, 8.394], [-10.566, -8.646, 8.376], [-6.204, -4.349, 8.458], [-11.117, -12.952, 8.447], [-2.382, -4.381, 8.505], [-2.023, -0.013, 8.509], [-4.354, -8.616, 8.919], [-8.606, -4.425, 9.092], [-8.762, -12.986, 9.238], [-8.412, -2.092, 11.293], [-4.305, -6.983, 11.304], [-1.765, -0.244, 11.221], [-4.383, -10.277, 11.276], [-4.296, -2.364, 11.372], [-8.584, -6.6, 11.408], [-8.682, -10.55, 11.421], [-10.6, -8.604, 12.976], [-2.009, -3.342, 13.056], [-6.301, -0.922, 13.067], [-6.359, -11.174, 13.07], [-6.29, -6.057, 13.079], [-7.782, -8.598, 13.182], [-3.423, -0.704, 13.266], [-7.732, -3.592, 13.309], [-11.998, -11.397, 13.311], [-3.327, -5.818, 13.34], [-4.877, -8.613, 13.868], [-0.582, -0.83, 13.932], [-4.892, -3.436, 13.996], [-9.241, -11.245, 14.05], [-9.223, -5.996, 14.051], [-2.733, -7.312, 15.334], [-9.218, -8.619, 15.338], [-11.392, -9.929, 15.332], [-7.061, -9.89, 15.361], [-2.736, -2.095, 15.375], [-7.055, -7.346, 15.364], [-4.877, -11.214, 15.349], [-9.206, -3.409, 15.357], [-7.063, -2.172, 15.384], [-4.888, -0.853, 15.382], [-7.054, -12.497, 15.382], [-4.865, -6.032, 15.366], [-11.391, -12.544, 15.388], [-2.726, -4.699, 15.407], [-7.047, -4.749, 15.408], [-4.888, -8.624, 16.865], [-9.223, -6.034, 16.914], [-4.896, -3.432, 16.917], [-0.576, -0.837, 16.889], [-9.228, -11.209, 16.912], [-6.344, -0.851, 17.408], [-6.333, -11.209, 17.398], [-10.679, -8.624, 17.381], [-6.333, -6.04, 17.408], [-2.017, -3.424, 17.407], [-12.104, -11.213, 17.893], [-7.779, -8.623, 17.893], [-3.452, -6.035, 17.903], [-7.783, -3.433, 17.908], [-3.455, -0.838, 17.907], [-5.62, -2.135, 19.432], [-5.62, -12.513, 19.42], [-9.939, -9.914, 19.418], [-5.618, -7.328, 19.414], [-9.946, -4.736, 19.431], [-7.785, -0.839, 19.421], [-7.776, -11.211, 19.425], [-3.452, -8.626, 19.411], [-7.779, -6.032, 19.424], [-3.453, -3.435, 19.43], [-9.947, -12.511, 19.426], [-5.619, -9.922, 19.41], [-9.938, -7.333, 19.422], [-5.615, -4.737, 19.433], [-1.298, -2.134, 19.425], [-12.102, -11.219, 20.936], [-7.775, -8.628, 20.964], [-3.448, -6.032, 20.945], [-7.788, -3.431, 20.942], [-3.46, -0.84, 20.944], [-4.902, -3.447, 21.441], [-0.581, -0.825, 21.443], [-9.216, -11.232, 21.438], [-4.882, -8.62, 21.415], [-9.21, -6.018, 21.445], [-6.343, -0.837, 21.947], [-6.346, -11.219, 21.958], [-10.64, -8.626, 21.94], [-6.347, -6.029, 21.946], [-2.012, -3.435, 21.955]]}}, {"contact_face": "(110)", "contact_strains_percent": [5.5, -0.6], "area_angstrom2": 112.2, "formula": "Ta36Te54V66Zn47", "electron_barrier_eV": 1.51, "hole_barrier_eV": 0.44, "interface_energy_J_per_m2": 0.64, "rough_electron_barriers_at_the_semiconductors_upper_and_lower_faces_from_the_field_in_its_middle_eV": [1.9, 1.13], "k_mesh": [4, 2, 1], "largest_force_eV_per_angstrom": 0.116, "relaxation_settled": true, "thickest_mixed_layer_angstrom": 0.0, "contact_atoms": 102, "contact_atoms_over_3.6_angstrom_from_the_semiconductors": 66, "structure_from_the_learned_potential": {"lattice_angstrom": [[8.647, 0.0, 0.0], [0.0, 12.971, 0.0], [-2.813, 0.013, 39.931]], "species": ["V", "V", "V", "V", "V", "V", "Ta", "Ta", "Ta", "Ta", "Ta", "Ta", "V", "V", "V", "V", "V", "V", "Ta", "Ta", "Ta", "Ta", "Ta", "Ta", "V", "V", "V", "V", "V", "V", "Te", "Te", "Te", "Te", "Te", "Te", "Zn", "Zn", "Zn", "Zn", "Zn", "Zn", "Te", "Te", "Te", "Te", "Te", "Te", "Zn", "Zn", "Zn", "Zn", "Zn", "Zn", "Te", "Te", "Te", "Te", "Te", "Te", "Zn", "Zn", "Zn", "Zn", "Zn", "Zn", "Te", "Te", "Te", "Te", "Te", "Te", "Zn", "Zn", "Zn", "Zn", "Zn", "Zn", "Te", "Te", "Te", "Te", "Te", "Te", "Zn", "Zn", "Zn", "Zn", "Zn", "Zn", "Te", "Te", "Te", "Te", "Te", "Te", "Zn", "Zn", "Zn", "Zn", "Zn", "Zn", "Te", "Te", "Te", "Te", "Te", "Te", "Zn", "Zn", "Zn", "Zn", "Zn", "Zn", "Te", "Te", "Te", "Te", "Te", "Te", "Zn", "Zn", "Zn", "Zn", "Zn", "Te", "Te", "Te", "Te", "Te", "Te", "V", "V", "V", "V", "V", "V", "Ta", "Ta", "Ta", "Ta", "Ta", "Ta", "V", "V", "V", "V", "V", "V", "Ta", "Ta", "Ta", "Ta", "Ta", "Ta", "V", "V", "V", "V", "V", "V", "V", "V", "V", "V", "V", "V", "V", "V", "V", "Ta", "Ta", "Ta", "Ta", "Ta", "Ta", "V", "V", "V", "V", "V", "V", "V", "V", "V", "V", "V", "V", "Ta", "Ta", "Ta", "Ta", "Ta", "Ta", "V", "V", "V", "V", "V", "V", "V", "V", "V"], "cartesian_positions_angstrom": [[4.336, 8.651, -17.235], [7.229, 4.33, -17.247], [1.445, 0.002, -17.247], [5.788, 6.494, -17.234], [8.661, 2.166, -17.242], [2.888, 10.807, -17.233], [4.326, 3.77, -17.257], [4.353, 0.565, -17.257], [7.209, 12.413, -17.217], [1.47, 4.893, -17.218], [7.24, 9.22, -17.198], [1.438, 8.086, -17.198], [6.506, 2.148, -16.059], [2.171, 2.184, -16.059], [3.6, 6.475, -16.011], [5.076, 10.826, -16.009], [7.96, 6.512, -15.987], [0.715, 10.791, -15.988], [5.761, 4.818, -14.952], [2.916, 12.484, -14.952], [5.801, 8.16, -14.914], [2.872, 9.14, -14.913], [0.064, 3.796, -14.88], [8.612, 0.537, -14.882], [4.34, 2.167, -14.81], [2.913, 4.306, -14.747], [5.76, 0.025, -14.746], [7.2, 10.874, -14.605], [1.472, 6.429, -14.608], [8.659, 8.653, -14.561], [6.636, 2.4, -13.362], [2.041, 1.928, -13.363], [3.982, 6.537, -13.305], [4.686, 10.767, -13.303], [7.676, 6.246, -13.303], [0.994, 11.057, -13.305], [7.092, 9.218, -12.481], [1.578, 8.081, -12.484], [7.052, 12.588, -12.43], [1.604, 4.697, -12.434], [6.626, 6.264, -10.649], [2.023, 11.038, -10.647], [6.526, 8.692, -9.946], [2.122, 8.607, -9.946], [6.415, 3.902, -9.957], [2.238, 0.427, -9.952], [2.025, 4.616, -9.917], [6.631, 12.697, -9.913], [4.262, 4.289, -8.494], [4.389, 0.037, -8.492], [0.104, 0.059, -8.43], [8.551, 4.27, -8.436], [4.324, 8.649, -8.35], [0.0, 8.649, -8.29], [4.324, 2.164, -6.89], [4.327, 6.459, -6.92], [4.322, 10.839, -6.92], [0.0, 2.165, -6.85], [-0.025, 6.453, -6.878], [8.674, 10.845, -6.878], [6.486, 10.809, -5.35], [6.486, 2.162, -5.35], [6.486, 6.486, -5.35], [2.162, 10.809, -5.35], [2.162, 2.162, -5.35], [2.162, 6.486, -5.35], [6.486, 12.971, -3.822], [6.486, 4.324, -3.822], [6.486, 8.647, -3.822], [2.162, 12.971, -3.822], [2.162, 4.324, -3.822], [2.162, 8.647, -3.822], [0.0, 8.647, -2.293], [0.0, 0.0, -2.293], [0.0, 4.324, -2.293], [4.324, 8.647, -2.293], [4.324, 0.0, -2.293], [4.324, 4.324, -2.293], [0.0, 10.809, -0.764], [0.0, 2.162, -0.764], [0.0, 6.486, -0.764], [4.324, 10.809, -0.764], [4.324, 2.162, -0.764], [4.324, 6.486, -0.764], [2.162, 6.486, 0.764], [2.162, 10.809, 0.764], [2.162, 2.162, 0.764], [6.486, 6.486, 0.764], [6.486, 10.809, 0.764], [6.486, 2.162, 0.764], [2.162, 8.647, 2.293], [2.162, 12.971, 2.293], [2.162, 4.324, 2.293], [6.486, 8.647, 2.293], [6.486, 12.971, 2.293], [6.486, 4.324, 2.293], [4.324, 4.324, 3.822], [4.324, 8.647, 3.822], [4.324, 0.0, 3.822], [8.647, 4.324, 3.822], [8.647, 8.647, 3.822], [8.647, 0.0, 3.822], [4.324, 6.486, 5.35], [4.324, 10.809, 5.35], [4.324, 2.162, 5.35], [8.647, 6.486, 5.35], [8.647, 10.809, 5.35], [8.647, 2.162, 5.35], [6.501, 2.035, 6.901], [6.495, 6.577, 6.919], [6.505, 10.847, 6.961], [2.159, 2.098, 6.89], [2.158, 6.451, 6.854], [2.158, 10.942, 6.872], [1.927, 4.32, 8.299], [6.61, 4.292, 8.224], [1.95, 8.661, 8.326], [2.188, 12.991, 8.461], [6.418, 8.674, 8.465], [6.413, -0.002, 8.538], [8.658, 12.775, 10.004], [8.523, 8.905, 10.186], [5.818, 3.933, 10.554], [3.176, 8.283, 10.535], [3.054, 4.654, 10.515], [0.536, 6.28, 11.382], [8.277, 2.365, 11.371], [5.438, 6.697, 11.424], [3.535, 1.862, 11.409], [6.219, 10.715, 11.442], [2.535, 11.034, 11.429], [8.721, 10.841, 12.591], [7.331, 12.984, 12.663], [1.476, 8.679, 12.671], [5.879, 2.204, 12.773], [2.974, 6.483, 12.682], [4.414, 4.334, 12.735], [7.344, 8.215, 12.947], [1.48, 0.496, 12.942], [7.282, 4.851, 13.003], [4.446, 12.473, 13.008], [1.58, 3.804, 12.973], [4.369, 9.177, 12.998], [0.835, 6.53, 14.064], [8.009, 2.148, 14.075], [5.121, 6.494, 14.09], [6.621, 10.861, 14.098], [2.216, 10.796, 14.089], [3.706, 2.192, 14.097], [8.729, 12.427, 15.262], [8.755, 9.231, 15.264], [5.881, 0.584, 15.275], [2.953, 8.102, 15.274], [2.988, 4.907, 15.275], [5.846, 3.782, 15.293], [7.305, 6.512, 15.29], [1.528, 2.169, 15.285], [2.966, 12.98, 15.301], [4.415, 10.824, 15.311], [5.86, 8.671, 15.305], [8.743, 4.342, 15.298], [2.245, 10.817, 16.545], [5.131, 6.503, 16.548], [8.015, 2.174, 16.546], [6.582, 10.831, 16.551], [0.813, 6.511, 16.539], [3.694, 2.181, 16.549], [7.294, 0.014, 17.754], [1.526, 8.665, 17.757], [4.409, 4.346, 17.757], [4.417, 12.446, 17.761], [7.298, 8.129, 17.762], [1.532, 3.806, 17.754], [1.528, 0.554, 17.755], [4.412, 9.205, 17.765], [7.295, 4.888, 17.761], [8.736, 10.824, 17.761], [2.97, 6.506, 17.758], [5.855, 2.179, 17.761], [6.573, 10.822, 18.998], [0.806, 6.507, 18.995], [3.692, 2.178, 18.986], [2.25, 10.822, 18.997], [5.131, 6.509, 18.997], [8.012, 2.179, 18.99], [2.968, 0.012, 20.218], [5.848, 8.665, 20.241], [8.728, 4.347, 20.217], [8.734, 12.442, 20.218], [2.972, 8.129, 20.234], [5.853, 3.809, 20.222], [5.85, 0.553, 20.223], [8.731, 9.204, 20.234], [2.97, 4.891, 20.218], [4.411, 10.821, 20.236], [7.291, 6.507, 20.234], [1.528, 2.179, 20.208], [2.25, 10.825, 21.447], [5.135, 6.512, 21.465], [8.007, 2.179, 21.418], [6.563, 10.817, 21.468], [0.801, 6.505, 21.448], [3.691, 2.18, 21.421]]}, "structure_relaxed_in_r2scan": {"lattice_angstrom": [[8.647, 0.0, 0.0], [0.0, 12.971, 0.0], [-2.807, 0.014, 39.907]], "species": ["V", "V", "V", "V", "V", "V", "Ta", "Ta", "Ta", "Ta", "Ta", "Ta", "V", "V", "V", "V", "V", "V", "Ta", "Ta", "Ta", "Ta", "Ta", "Ta", "V", "V", "V", "V", "V", "V", "Te", "Te", "Te", "Te", "Te", "Te", "Zn", "Zn", "Zn", "Zn", "Zn", "Zn", "Te", "Te", "Te", "Te", "Te", "Te", "Zn", "Zn", "Zn", "Zn", "Zn", "Zn", "Te", "Te", "Te", "Te", "Te", "Te", "Zn", "Zn", "Zn", "Zn", "Zn", "Zn", "Te", "Te", "Te", "Te", "Te", "Te", "Zn", "Zn", "Zn", "Zn", "Zn", "Zn", "Te", "Te", "Te", "Te", "Te", "Te", "Zn", "Zn", "Zn", "Zn", "Zn", "Zn", "Te", "Te", "Te", "Te", "Te", "Te", "Zn", "Zn", "Zn", "Zn", "Zn", "Zn", "Te", "Te", "Te", "Te", "Te", "Te", "Zn", "Zn", "Zn", "Zn", "Zn", "Zn", "Te", "Te", "Te", "Te", "Te", "Te", "Zn", "Zn", "Zn", "Zn", "Zn", "Te", "Te", "Te", "Te", "Te", "Te", "V", "V", "V", "V", "V", "V", "Ta", "Ta", "Ta", "Ta", "Ta", "Ta", "V", "V", "V", "V", "V", "V", "Ta", "Ta", "Ta", "Ta", "Ta", "Ta", "V", "V", "V", "V", "V", "V", "V", "V", "V", "V", "V", "V", "V", "V", "V", "Ta", "Ta", "Ta", "Ta", "Ta", "Ta", "V", "V", "V", "V", "V", "V", "V", "V", "V", "V", "V", "V", "Ta", "Ta", "Ta", "Ta", "Ta", "Ta", "V", "V", "V", "V", "V", "V", "V", "V", "V"], "cartesian_positions_angstrom": [[4.338, 8.651, -17.226], [7.223, 4.33, -17.248], [1.453, 0.001, -17.248], [5.775, 6.49, -17.238], [8.663, 2.166, -17.233], [2.901, 10.812, -17.238], [4.328, 3.767, -17.243], [4.349, 0.565, -17.243], [7.206, 12.416, -17.192], [1.47, 4.887, -17.194], [7.236, 9.205, -17.167], [1.439, 8.096, -17.168], [6.489, 2.154, -16.061], [2.187, 2.177, -16.061], [3.593, 6.474, -16.006], [5.081, 10.828, -16.005], [7.951, 6.486, -15.991], [0.722, 10.816, -15.992], [5.777, 4.83, -14.956], [2.898, 12.472, -14.957], [5.776, 8.151, -14.92], [2.896, 9.15, -14.921], [0.016, 3.782, -14.891], [8.659, 0.549, -14.892], [4.337, 2.166, -14.829], [2.896, 4.323, -14.777], [5.778, 0.008, -14.776], [7.214, 10.86, -14.615], [1.46, 6.438, -14.618], [8.659, 8.652, -14.589], [6.628, 2.372, -13.358], [2.045, 1.959, -13.358], [3.973, 6.529, -13.295], [4.698, 10.771, -13.296], [7.667, 6.256, -13.303], [1.008, 11.045, -13.305], [7.152, 9.211, -12.504], [1.52, 8.088, -12.507], [7.08, 12.53, -12.458], [1.586, 4.764, -12.461], [6.62, 6.282, -10.577], [2.03, 11.021, -10.578], [6.523, 8.727, -9.974], [2.127, 8.575, -9.975], [6.406, 3.903, -9.963], [2.244, 0.426, -9.959], [2.025, 4.565, -9.948], [6.629, 12.746, -9.948], [4.262, 4.292, -8.492], [4.389, 0.033, -8.492], [0.102, 0.053, -8.438], [8.549, 4.274, -8.442], [4.324, 8.648, -8.346], [0.0, 8.648, -8.306], [4.324, 2.163, -6.888], [4.323, 6.456, -6.918], [4.325, 10.84, -6.918], [0.0, 2.164, -6.854], [-0.024, 6.455, -6.882], [8.672, 10.841, -6.882], [6.486, 10.809, -5.35], [6.486, 2.162, -5.35], [6.486, 6.486, -5.35], [2.162, 10.809, -5.35], [2.162, 2.162, -5.35], [2.162, 6.486, -5.35], [6.486, 12.971, -3.822], [6.486, 4.324, -3.822], [6.486, 8.647, -3.822], [2.162, 12.971, -3.822], [2.162, 4.324, -3.822], [2.162, 8.647, -3.822], [0.0, 8.647, -2.293], [0.0, 0.0, -2.293], [0.0, 4.324, -2.293], [4.324, 8.647, -2.293], [4.324, 0.0, -2.293], [4.324, 4.324, -2.293], [0.0, 10.809, -0.764], [0.0, 2.162, -0.764], [0.0, 6.486, -0.764], [4.324, 10.809, -0.764], [4.324, 2.162, -0.764], [4.324, 6.486, -0.764], [2.162, 6.486, 0.764], [2.162, 10.809, 0.764], [2.162, 2.162, 0.764], [6.486, 6.486, 0.764], [6.486, 10.809, 0.764], [6.486, 2.162, 0.764], [2.162, 8.647, 2.293], [2.162, 12.971, 2.293], [2.162, 4.324, 2.293], [6.486, 8.647, 2.293], [6.486, 12.971, 2.293], [6.486, 4.324, 2.293], [4.324, 4.324, 3.822], [4.324, 8.647, 3.822], [4.324, 0.0, 3.822], [8.647, 4.324, 3.822], [8.647, 8.647, 3.822], [8.647, 0.0, 3.822], [4.324, 6.486, 5.35], [4.324, 10.809, 5.35], [4.324, 2.162, 5.35], [8.647, 6.486, 5.35], [8.647, 10.809, 5.35], [8.647, 2.162, 5.35], [6.503, 2.049, 6.901], [6.493, 6.58, 6.916], [6.511, 10.852, 6.953], [2.161, 2.104, 6.881], [2.156, 6.436, 6.86], [2.156, 10.947, 6.863], [1.892, 4.308, 8.334], [6.653, 4.301, 8.266], [1.965, 8.661, 8.342], [2.216, 12.995, 8.472], [6.398, 8.68, 8.477], [6.37, 0.002, 8.529], [8.639, 12.843, 9.857], [8.518, 8.849, 10.112], [5.788, 3.937, 10.573], [3.166, 8.277, 10.551], [3.097, 4.666, 10.51], [0.552, 6.295, 11.379], [8.262, 2.314, 11.392], [5.446, 6.717, 11.412], [3.524, 1.862, 11.406], [6.265, 10.752, 11.443], [2.513, 11.012, 11.416], [8.737, 10.834, 12.659], [7.343, 12.969, 12.749], [1.505, 8.677, 12.736], [5.86, 2.203, 12.794], [2.97, 6.474, 12.696], [4.4, 4.338, 12.759], [7.326, 8.222, 12.956], [1.519, 0.487, 12.964], [7.296, 4.856, 12.999], [4.432, 12.463, 13.017], [1.546, 3.793, 12.964], [4.399, 9.177, 12.992], [0.839, 6.517, 14.064], [8.001, 2.16, 14.088], [5.13, 6.505, 14.084], [6.617, 10.856, 14.107], [2.221, 10.808, 14.089], [3.711, 2.184, 14.097], [8.73, 12.435, 15.26], [8.754, 9.22, 15.255], [5.878, 0.581, 15.278], [2.958, 8.109, 15.256], [2.987, 4.899, 15.253], [5.85, 3.789, 15.276], [7.306, 6.512, 15.293], [1.534, 2.175, 15.282], [2.979, 12.983, 15.307], [4.421, 10.83, 15.319], [5.864, 8.672, 15.305], [8.746, 4.343, 15.294], [2.238, 10.815, 16.538], [5.128, 6.496, 16.531], [8.02, 2.175, 16.541], [6.591, 10.829, 16.542], [0.819, 6.513, 16.526], [3.7, 2.191, 16.536], [7.305, 0.014, 17.753], [1.531, 8.664, 17.749], [4.415, 4.345, 17.751], [4.417, 12.453, 17.766], [7.301, 8.131, 17.764], [1.533, 3.814, 17.748], [1.534, 0.548, 17.756], [4.414, 9.192, 17.764], [7.297, 4.881, 17.757], [8.738, 10.822, 17.758], [2.974, 6.507, 17.754], [5.857, 2.183, 17.761], [6.579, 10.82, 18.998], [0.813, 6.51, 18.987], [3.696, 2.184, 18.984], [2.251, 10.821, 18.99], [5.136, 6.506, 18.994], [8.013, 2.179, 18.982], [2.978, 0.012, 20.217], [5.855, 8.664, 20.241], [8.733, 4.348, 20.214], [8.74, 12.448, 20.208], [2.978, 8.135, 20.222], [5.856, 3.816, 20.214], [5.856, 0.544, 20.215], [8.733, 9.193, 20.223], [2.971, 4.883, 20.207], [4.415, 10.821, 20.228], [7.297, 6.509, 20.227], [1.531, 2.18, 20.197], [2.266, 10.825, 21.438], [5.146, 6.521, 21.456], [8.015, 2.182, 21.406], [6.563, 10.809, 21.456], [0.798, 6.504, 21.438], [3.696, 2.177, 21.408]]}}], "notes_on_the_results": {"notes": ["in cells 1 and 2 the two interfaces together are rich in the semiconductor's anions, as the search could choose among a face's endings and add atoms; a real contact with fewer to draw on could have another barrier", "the chemical potentials given are in the middle of the range that the two crystals allow; the search could add or remove atoms at those, as if from a reservoir, and the interface energy includes what that gained; had the two crystals been their only source, with pure elements left over, the same cells would give about 1.0 J/m², or less if those elements reacted in turn", "the calculated gap is 0.2 to 0.4 eV narrower than the measured one"]}, "run_times": ["structure search with the learned potential PET-MAD, 3 runs (186 to 203 atoms): 791 to 1,068 s each on 16 vCPUs (AMD EPYC, Intel Xeon).", "r²SCAN relaxation in our DFT code, 2 runs (203 atoms): 391 to 419 s each on 60 vCPUs (AMD EPYC).", "r²SCAN single point in our DFT code (203 atoms): 627 s on 60 vCPUs (AMD EPYC).", "r²SCAN single point in our DFT code (203 atoms): 245 s on 60 vCPUs (AMD EPYC)."]}